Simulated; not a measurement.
{"formula": "Zr3V3N", "space_group": "Fd-3m", "property": "a calculation that gave no result", "of": {"calculation": "small strains"}, "method": {"name": "small strains, for the crystal as relaxed in r²SCAN", "program": "The DFT code for the ground state"}, "notes": ["The remaining notes are on the crystal's structure and ground state.", "r²SCAN can give a metal moments that are too large, or that the real one lacks, and can choose the wrong order.", "r²SCAN's large moments on V made several metals' volumes over 5% too large in our tests."], "caution": "The crystal's structure or ground state is in some doubt; see the notes after the results.", "structure": {"origin_choice": 2, "cell": {"a": 12.18}, "sites": [["Zr", "48f", 0.4385, 0.125, 0.125], ["V", "16c", 0, 0, 0], ["V", "32e", 0.2019, 0.2019, 0.2019], ["N", "16d", 0.5, 0.5, 0.5]], "relaxed_in": "r²SCAN", "starting_structure": "a calculated one from the Alexandria database"}, "ground_state": {"method": "r²SCAN", "program": "dft", "energy_above_hull_meV_per_atom": 16, "magnetic_order": "ferrimagnetic", "kind_of_order_is_decided_in_this_method": false}, "notes_on_the_results": {"notes": ["A strained cell's electrons did not reach self-consistency.", "The remaining notes are on the crystal's structure and ground state.", "In its magnetic order, a distortion strains the crystal by up to 0.6% and shifts atoms by up to 0.01 Å, which is averaged out in the structure that is given."]}, "run_times": {"this_calculation": ["r²SCAN relaxation in a fixed cell for the elastic constants, 3 runs (28 atoms, 8×8×8 k-mesh, spin-polarised): from 4.5 min to 7.2 min (both of those: 4 steps) on 16 vCPUs (Intel Xeon), summing to 18 min.", "r²SCAN relaxation in a fixed cell for the elastic constants, with its SCF unconverged, 4 runs (28 atoms, 8×8×8 k-mesh, spin-polarised): from 48 min to 2.9 h (both of those: 1 step) on 16 vCPUs (Intel Xeon), summing to 7.6 h.", "Together these used 127 vCPU-hours."]}}